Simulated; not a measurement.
{"formula": "BaSr8Au4", "space_group": "C2/m", "property": "orbital make-up of the electronic states", "method": {"name": "r²SCAN, with Löwdin's projections of the states", "program": "our DFT code", "known_error": "In our tests on 61 crystals, our DFT code and VASP agreed within 0.05 eV on a centre and 1 point on a share nine times in ten, but another choice of orbitals often changes a share by 10 to 60% of itself, and typically moves a centre by 0.1 eV, or by 0.3 for an early metal's d and 0.7 for a metal's p."}, "notes": ["Our DFT code projects the states on free atoms' orbitals, made orthogonal by Löwdin's method, and our own script averages over energy, so counts and shares are approximate.", "A shell's centre is the mean energy of the middle 80% of its filled states, over all its element's atoms, and its marks are the means around their 10% and 90% points. Its count includes its share of the bonds, so a formally empty shell has one too.", "Energies are from the Fermi level, and states are counted down to −12 eV, or −17 for Ba 5p. A shell may have gaps between its marks, so its centre is a mean and needn't be a level. Weight in a distant band can pull a mark far out, and the centre too.", "Densities of states are of both spins, and are converged to about 5%, except beside narrow peaks and in dips. Those at the Fermi level are averaged over about 0.1 eV, so beside a steep edge they take in its tail.", "The rest of the states lies in shells that aren't named, such as most elements' outer s, or in no orbital, as between the atoms. Most metals' empty p shells aren't projected on, so their neighbours' counts and shares take in part of that weight.", "The empty d shells of Ba and Sr are projected on for the shares, and not for the counts.", "The d shells of Ba and Sr are wide enough to take in part of the neighbours' states, so their weight at the Fermi level can be too high.", "These states are calculated without spin–orbit coupling, which would split Au 5d and Ba 5p.", "The remaining notes are on the crystal's structure and ground state.", "r²SCAN can give a metal moments that are too large, or that the real one lacks, and can choose the wrong order."], "caution": "The crystal's structure or ground state is in some doubt; see the notes after the results.", "values": {"filled_shells": {"Ba 5p": {"electrons_per_atom": 6.0, "centre_eV": -15.03, "lower_mark_eV": -15.1, "upper_mark_eV": -15.0}, "Au 5d": {"electrons_per_atom": 9.9, "centre_eV": -4.92, "lower_mark_eV": -5.0, "upper_mark_eV": -4.8}}, "states_at_the_fermi_level_per_eV_per_atom": 0.67, "mean_states_per_eV_per_atom_in_ranges_from_the_fermi_level": {"−1.5 to 0 eV": 0.61, "−0.3 to 0 eV": 0.54, "0 to 0.3 eV": 0.82, "0 to 1.5 eV": 1.16}, "shares_at_the_fermi_level_percent": {"Sr 4d": 52, "Ba 5d": 15, "Au 5d": 1, "the rest": 32}, "states_at_the_fermi_level_per_eV_per_atom_of_its_element": {"Ba 5d": 1.27, "Sr 4d": 0.56, "Au 5d": 0.021}}, "structure": {"cell": {"a": 22.073, "b": 4.541, "c": 15.019, "beta": 130.46}, "sites": [["Ba", "2a", 0, 0, 0], ["Sr", "4i", 0.0384, 0, 0.7385], ["Sr", "4i", 0.2908, 0, 0.9276], ["Sr", "4i", 0.331, 0, 0.6565], ["Sr", "4i", 0.3666, 0, 0.4069], ["Au", "4i", 0.1451, 0, 0.4624], ["Au", "4i", 0.337, 0, 0.1744]], "relaxed_in": "r²SCAN", "starting_structure": "a calculated one from the Alexandria database"}, "ground_state": {"method": "r²SCAN", "program": "our DFT code", "energy_above_hull_meV_per_atom": 24, "magnetic_order": "ferromagnetic", "kind_of_order_is_decided_in_this_method": false}, "notes_on_the_results": {"notes": ["Within 1.5 eV of the Fermi level the density of states, per eV and atom and averaged over about 0.1 eV, is highest (1.46) at +1.30 eV. Within 1.5 eV of the Fermi level it is lowest (0.40) at −0.30 eV.", "The remaining notes are on the crystal's structure and ground state.", "The magnetic order is undecided, since the lowest states are too close to rank with confidence."]}, "run_times": {"this_property": ["Our DFT code, r²SCAN single point with density of states, 2 runs (13 atoms, 8×8×8 k-mesh, 15×15×15 k-mesh for the density of states, spin-polarised): 21 to 24 min each on 16 vCPUs (AMD EPYC).", "Our DFT code, r²SCAN single point with density of states, 2 runs (13 atoms, 8×8×8 k-mesh, 15×15×15 k-mesh for the density of states, spin-polarised): 14 to 17 min each on 32 vCPUs (AMD EPYC).", "Together these used 28 vCPU-hours.", "Of these, the runs added for the analysis of the shells (methods run: r²SCAN) used 14 vCPU-hours.", "Of these, the runs added for the analysis of the Fermi level (methods run: r²SCAN) used 14 vCPU-hours.", "A calculation may also rest on runs that weren't added for it."]}}